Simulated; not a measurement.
{"conductor": "ZrSi2 (C49)", "space_group": "Cmcm (63)", "shape": "a free-standing wire along [001]", "atoms_in_the_bare_cut's_repeat": "Zr4Si8", "nominal_diameter_nm_at_r²SCAN's_lattice": 0.84, "series": ["The wires of ZrSi2 (C49) along [001]", "Conductors' bare wires of about 0.8 nm in diameter"], "about": "The ballistic conductance counts the channels that are open along the current, with the atoms at rest. It's the most that this perfect periodic structure could pass, with ideal contacts, and isn't a resistivity: a real line conducts far less once it's longer than a mean free path, and roughness can scatter its surface's states most.", "method": "Plane-wave PAW DFT in VASP, in r²SCAN, PBEsol and RPBE, at 450 eV, with the datasets Si and Zr_sv, about 11 Å of vacuum and no dipole correction. The structure is r²SCAN's, and in PBEsol and RPBE it's scaled evenly to that method's own bulk volume, without being relaxed again. The self-consistent run, which gives the work function, has a Gaussian smearing of 0.06 eV, and k-points that span 60 Å or more. In its fixed potential we took the bands and their slopes at 72 k-points in r²SCAN, on a mesh that is 4 times as fine near the Fermi level. Our own script then continued each level linearly across its cell of that mesh, found the chemical potential at 300 K, and averaged the number of open channels over the electrons' energies. The bulk's values are calculated likewise, along the same direction. The nominal diameter and cross-section are those of a cylinder that holds the conductor's atoms at the bulk's mean volume for an atom. The excess energy is at 0 K, over as much of the bulk crystal as its atoms make. 1 fΩ m² is 10⁻¹⁵ Ω m², and one quantum is 77.5 µS.", "structure_found_by": "Of the round cuts of about this diameter through the crystal, we took the one that breaks the fewest bonds for its girth and keeps near the formula, by a count of bonds and not by DFT. It keeps r²SCAN's bulk lattice along its axis, in the shortest repeat. PBEsol relaxed all its atoms, both as cut and from a shaken start with no symmetry. The shaken one ended no lower, to within 5 meV, so r²SCAN then relaxed the other. Longer repeats and other packings weren't searched, so it needn't be the lowest form, and a real wire might reconstruct or break up. r²SCAN's relaxation has 0.1 eV of smearing, and k-points that span 80 Å or more. With those it also tried a start with parallel moments and one with mixed signs. The cell is 0.059 eV lower with moments, so it was relaxed again with them. r²SCAN's final run at that structure had a largest moment of 0.33 μB and a conductance along [001] of 0.481 per fΩ m². It started from the relaxation's moments on the atoms, which needn't restart the relaxation's state. Another start ended 7 meV lower, with a largest moment of 0.40 μB and a conductance along [001] of 0.307 per fΩ m². On k-points that span 150 Å, a new start gained -0.7 meV at best. We then relaxed it once more, from that other start, with those k-points and the final run's smearing, and with each stage taking the last one's density. It then lay 8 meV below the first of those two states. The results are all at this last structure, where the other methods start from its moments, and take a start from larger ones only if it ends over 3 meV lower. Another magnetic order may be lower still.", "tests": "Our sums gave free electrons' exact conductance within 1% in one, two and three dimensions, but they can miscount at a node or a small gap, usually upwards, unless the mesh there is very fine. Several metals' bulk conductances are within about 1% of those that a second code, our DFT code, gave by another method, and CoSi's and CuAl2's within 3%. A finer mesh moved most tested bulks' by at most about 1%. In six wires, of Cu, Ru, Mo, NiAl, CoSi and NbAs, a cutoff of 600 eV, 5 Å more vacuum or denser k-points in the self-consistent run moved r²SCAN's conductance by at most 1.3%, its excess energy by 0.2% and its work function by 0.09 eV (2%). Two other settings matter more. ", "lab_check": "The conductance hasn't been checked against measurements. The work functions missed our check, on 24 clean faces of ten elements, in films of 1.5 nm or more, against Derry, Kern and Worth's recommended values (as arXiv:1902.07811 quotes them). On average r²SCAN's were 0.28 eV (5.9%) off, PBEsol's 0.20 eV (4.2%) and RPBE's 0.41 eV (8.7%), mostly too low, where our mark was 5%. Their changes between faces were 38 to 43% off, against a mark of 35%, though about 89% had the right sign.", "doubts": ["Some of these results are doubtful; see the notes after them."], "results": {"r²SCAN": {"ballistic_conductance_along": {"[001]": {"in_quanta_of_2e2_over_h": 2.14, "per_area_of_the_cross_section_per_fOhm_m2": 0.303, "the_bulk's_per_fOhm_m2": 0.374, "over_the_bulk's": 0.808, "quanta_with_the_chemical_potential_shifted_by_eV": {"-0.2": 1.9, "-0.1": 2.69, "+0.1": 2.81, "+0.2": 2.92}, "percent_in_the_up_spin": 74, "conductivity_over_the_bulk's_if_all_states_had_one_lifetime": 0.4}}, "density_of_states_at_the_chemical_potential_per_eV_and_atom_of_the_conductor": 0.366, "the_bulk's_density_of_states": 0.206, "work_function_eV": 3.97, "excess_energy_eV_per_atom": 1.002, "excess_energy_per_nominal_surface_J_m2": 2.0, "moments_in_the_atoms'_spheres_muB": {"least": -0.08, "most": 0.4, "sum": 0.52}}, "PBEsol": {"lengths_scaled_by": 0.9918, "ballistic_conductance_along": {"[001]": {"in_quanta_of_2e2_over_h": 2.98, "per_area_of_the_cross_section_per_fOhm_m2": 0.429, "the_bulk's_per_fOhm_m2": 0.377, "over_the_bulk's": 1.14, "quanta_with_the_chemical_potential_shifted_by_eV": {"-0.2": 2.48, "-0.1": 2.64, "+0.1": 3.04, "+0.2": 2.87}, "percent_in_the_up_spin": 51, "conductivity_over_the_bulk's_if_all_states_had_one_lifetime": 0.418}}, "density_of_states_at_the_chemical_potential_per_eV_and_atom_of_the_conductor": 0.818, "the_bulk's_density_of_states": 0.217, "work_function_eV": 3.97, "excess_energy_eV_per_atom": 1.072, "excess_energy_per_nominal_surface_J_m2": 2.18, "moments_in_the_atoms'_spheres_muB": {"least": -0.02, "most": 0.29, "sum": 0.27}}, "RPBE": {"lengths_scaled_by": 1.0066, "ballistic_conductance_along": {"[001]": {"in_quanta_of_2e2_over_h": 2.83, "per_area_of_the_cross_section_per_fOhm_m2": 0.395, "the_bulk's_per_fOhm_m2": 0.381, "over_the_bulk's": 1.04, "quanta_with_the_chemical_potential_shifted_by_eV": {"-0.2": 2.53, "-0.1": 2.49, "+0.1": 3.21, "+0.2": 2.71}, "percent_in_the_up_spin": 52, "conductivity_over_the_bulk's_if_all_states_had_one_lifetime": 0.462}}, "density_of_states_at_the_chemical_potential_per_eV_and_atom_of_the_conductor": 0.735, "the_bulk's_density_of_states": 0.232, "work_function_eV": 3.86, "excess_energy_eV_per_atom": 0.885, "excess_energy_per_nominal_surface_J_m2": 1.75, "moments_in_the_atoms'_spheres_muB": {"least": -0.04, "most": 0.33, "sum": 0.25}}, "PBEsol+SOC": {"no_result": "It's magnetic in PBEsol, and we added spin–orbit coupling only where there are no moments."}}, "agreement_on_the_conductance_per_area": {"[001]": {"range_across_methods_as_percent_of_their_mean": 34, "it_is": "above the bulk's in some methods, and below it in others"}}, "inside_the_wire": {"about": "In r²SCAN. The shares of the conductance along [001] weigh each state by its projections on the atoms' spheres, which favour d orbitals.", "a_bond_joins_atoms_of_the_ideal_cut_within_A": 3.27, "percent_of_the_bulk's_bonds_lost": 31, "mean_change_in_a_bond's_length_percent": -1.8, "widest_distance_across_between_nuclei_A": 7.2, "percent_of_atoms_that_lost_a_bond": 92, "percent_of_the_conductance_on_those": 90}, "structure_in_r²SCAN": {"repeat_A": [[3.664, 0.0, 0.0]], "currents'_directions": {"[001]": [1.0, 0.0, 0.0]}, "atoms_A": [["Zr", 0.916, 4.982, 8.203], ["Si", 2.748, 3.09, 7.349], ["Si", 2.748, 6.94, 7.557], ["Si", 2.748, 5.173, 10.418], ["Si", 0.916, 3.079, 5.88], ["Zr", 2.748, 5.136, 5.509], ["Si", 0.916, 3.23, 10.517], ["Si", 0.916, 7.12, 6.071], ["Si", 0.916, 6.763, 10.34], ["Zr", 0.916, 1.547, 8.486], ["Zr", 0.916, 8.575, 8.471], ["Si", 2.748, 1.664, 10.445]], "their_moments_muB": [0.02, 0.0, -0.02, -0.01, 0.0, 0.13, 0.01, 0.0, 0.04, 0.03, 0.4, -0.08]}, "notes_on_the_results": {"doubts": ["It has moments in r²SCAN, unlike the bulk in these runs. r²SCAN tends to overestimate a metal's moments, so they may be too large or spurious.", "In r²SCAN two starts ended in different states of the spins, and this is the lowest that we found."]}, "run_times": ["r²SCAN relaxation of a bulk crystal, in VASP, 2 runs (6 atoms): 143 to 250 s each on 16 vCPUs (AMD EPYC, Intel Xeon).", "r²SCAN bands of a bulk crystal, in VASP (6 atoms): 4,991 s on 32 vCPUs (AMD EPYC).", "PBEsol relaxation of a bulk crystal, in VASP, 2 runs (6 atoms): 55 to 274 s each on 16 vCPUs (AMD EPYC, Intel Xeon).", "PBEsol bands of a bulk crystal, in VASP (6 atoms): 1,603 s on 32 vCPUs (Intel Xeon).", "RPBE relaxation of a bulk crystal, in VASP, 2 runs (6 atoms): 57 to 218 s each on 16 vCPUs (AMD EPYC, Intel Xeon).", "RPBE bands of a bulk crystal, in VASP (6 atoms): 1,637 s on 32 vCPUs (AMD EPYC).", "PBEsol bands with spin–orbit coupling of a bulk crystal, in VASP (6 atoms): 8,973 s on 32 vCPUs (Intel Xeon).", "PBEsol relaxation of a wire, in VASP, 2 runs (12 atoms): 160 to 163 s each on 32 vCPUs (AMD EPYC).", "r²SCAN relaxation of a wire, in VASP, 2 runs (12 atoms): 447 to 541 s each on 32 vCPUs (AMD EPYC).", "r²SCAN single point of a wire, in VASP, 8 runs (12 atoms): 270 to 4,716 s each on 32 vCPUs (AMD EPYC).", "r²SCAN relaxation of a wire, in VASP, which ended unfinished (12 atoms): 700 s on 32 vCPUs (AMD EPYC).", "r²SCAN bands of a wire, in VASP, 2 runs (12 atoms): 2,439 to 3,003 s each on 32 vCPUs (AMD EPYC).", "r²SCAN single point of a bulk crystal, in VASP (6 atoms): 411 s on 16 vCPUs (AMD EPYC).", "PBEsol bands of a wire, in VASP, 2 runs (12 atoms): 607 to 619 s each on 32 vCPUs (AMD EPYC).", "PBEsol single point of a wire, in VASP, 2 runs (12 atoms): 110 to 211 s each on 32 vCPUs (AMD EPYC, Intel Xeon).", "PBEsol single point of a bulk crystal, in VASP (6 atoms): 112 s on 16 vCPUs (AMD EPYC).", "RPBE bands of a wire, in VASP, 2 runs (12 atoms): 897 to 1,148 s each on 32 vCPUs (AMD EPYC).", "RPBE single point of a wire, in VASP, 2 runs (12 atoms): 146 to 156 s each on 32 vCPUs (AMD EPYC).", "RPBE single point of a bulk crystal, in VASP (6 atoms): 232 s on 16 vCPUs (AMD EPYC).", "r²SCAN relaxation and then bands of a wire, in VASP (12 atoms): 5,128 s on 32 vCPUs (AMD EPYC)."]}